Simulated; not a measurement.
{"formula": "C14H10MnN6Ni", "space_group": "C2/m", "property": "dielectric response", "method": {"name": "r²SCAN+rVV10 finite displacements for the vibrations and the Born charges, by forces and Berry phases, and HSE06 perturbation theory for the electronic permittivity, at 0 K, in its magnetic order", "program": "dft", "known_error": "In our tests of this method on magnetic insulators in which HSE06 gave a value, most of them with a U, the electronic permittivity was typically 5% from the measured one (12 crystals, whose mean errors reached 10%), and the static one typically 7% (15, many measured at room temperature, whose mean errors reached 21%), but no tested crystal was molecular or hydrogen-bonded or was made of layers or chains."}, "notes": ["Perturbation theory here doesn't take r²SCAN with spin, so the electronic permittivity is HSE06's, on the same structure.", "Harmonic stretches of bonds to H lie several per cent above the real ones.", "Any group that turns in the real crystal, and would add to the static permittivity, is held here in one orientation.", "The indices and the reflectance, at normal incidence, hold well below the gap and above the vibrations, and the polarisability is by Clausius and Mossotti's relation. A single permittivity is a mean over directions, and the single index and the reflectance follow from the mean electronic permittivity. The principal indices are listed lowest first, and the birefringence is their spread.", "Tensors have x along a and y in the plane of a and b, and a Born tensor is that of the atom at its site's listed position, with a row for each direction of the field. An element's sites are numbered in the structure's order.", "The listed frequencies are harmonic, at Γ and transverse, with each degenerate set given once, and a negative one is imaginary. Stability away from Γ wasn't calculated.", "The remaining notes are on the crystal's structure and ground state.", "Without a U, the gap in r²SCAN+rVV10 of a compound with moments on an open d shell can be several times too narrow.", "r²SCAN+rVV10 can choose the wrong magnetic order, or give one to a crystal that really has none."], "caution": "Some of these results are doubtful; see the notes after them.", "structure": {"cell": {"a": 15.488, "b": 7.238, "c": 6.935, "beta": 107.54}, "sites": [["Mn", "2a", 0, 0, 0], ["Ni", "2d", 0, 0.5, 0.5], ["C", "4i", 0.1553, 0, 0.7805], ["C", "4i", 0.2077, 0, 0.1279], ["C", "4i", 0.2427, 0, 0.7666], ["C", "4i", 0.2969, 0, 0.127], ["C", "4i", 0.3153, 0, 0.9433], ["C", "8j", 0.0277, 0.322, 0.341], ["N", "4i", 0.1379, 0, 0.9584], ["N", "8j", 0.0424, 0.21, 0.235], ["H", "4i", 0.097, 0, 0.6461], ["H", "4i", 0.1902, 0, 0.2679], ["H", "4i", 0.2539, 0, 0.6197], ["H", "4i", 0.3512, 0, 0.2694], ["H", "4i", 0.3844, 0, 0.9376]], "relaxed_in": "r²SCAN+rVV10", "starting_structure": "a measured one from the Crystallography Open Database"}, "values": {"static_permittivity": 3.63, "electronic_permittivity": 2.72, "ionic_permittivity": 0.9, "refractive_index": 1.65, "principal_refractive_indices": [1.595, 1.628, 1.726], "birefringence": 0.131, "reflectance_below_the_gap": 0.06, "electronic_polarisability_Å3_per_formula_unit": 32.3, "static_permittivity_tensor": [[3.63, 0, -0.1], [0, 3.57, 0], [-0.1, 0, 3.68]], "electronic_permittivity_tensor": [[2.73, 0, -0.14], [0, 2.54, 0], [-0.14, 0, 2.9]], "born_charges_e": [{"site": "Mn", "mean": 2.59, "tensor": [[2.66, 0, -0.56], [0, 2.58, 0], [0.35, 0, 2.53]]}, {"site": "Ni", "mean": -0.38, "tensor": [[0.08, 0, 0.67], [0, -0.92, 0], [1.05, 0, -0.29]]}, {"site": "C1", "mean": 0.21, "tensor": [[0.38, 0, -0.12], [0, -0.03, 0], [0.28, 0, 0.28]]}, {"site": "C2", "mean": 0.23, "tensor": [[0.37, 0, -0.03], [0, 0.04, 0], [-0.31, 0, 0.28]]}, {"site": "C3", "mean": -0.13, "tensor": [[-0.3, 0, -0.17], [0, -0.12, 0], [-0.34, 0, 0.02]]}, {"site": "C4", "mean": -0.13, "tensor": [[-0.27, 0, 0.24], [0, -0.08, 0], [0.31, 0, -0.02]]}, {"site": "C5", "mean": 0.09, "tensor": [[0.19, 0, 0.01], [0, -0.03, 0], [-0.03, 0, 0.11]]}, {"site": "C6", "mean": 0.37, "tensor": [[0.17, -0.18, -0.35], [-0.21, 0.58, 0.09], [-0.38, 0.16, 0.37]]}, {"site": "N1", "mean": -0.73, "tensor": [[-1.04, 0, 0.1], [0, -0.5, 0], [-0.07, 0, -0.64]]}, {"site": "N2", "mean": -0.91, "tensor": [[-0.72, 0.21, 0.31], [0.06, -1.05, -0.43], [0.08, -0.39, -0.98]]}, {"site": "H1", "mean": 0.09, "tensor": [[0.07, 0, -0.02], [0, 0.2, 0], [-0.05, 0, 0.02]]}, {"site": "H2", "mean": 0.08, "tensor": [[0.12, 0, 0.05], [0, 0.16, 0], [0.06, 0, -0.03]]}, {"site": "H3", "mean": 0.06, "tensor": [[0.06, 0, 0.09], [0, 0.16, 0], [0.08, 0, -0.05]]}, {"site": "H4", "mean": 0.06, "tensor": [[0.08, 0, -0.07], [0, 0.15, 0], [0, 0, -0.04]]}, {"site": "H5", "mean": 0.13, "tensor": [[0.06, 0, -0.05], [0, 0.16, 0], [-0.02, 0, 0.16]]}], "infrared_active_frequencies_cm-1": [59, 62, 70, 89, 107, 134, 139, 163, 167, 195, 219, 231, 252, 377, 413, 421, 457, 458, 475, 573, 576, 637, 667, 700, 762, 880, 961, 993, 1015, 1031, 1052, 1083, 1092, 1170, 1236, 1321, 1385, 1471, 1510, 1605, 1634, 2174, 2175, 3108, 3162, 3168, 3179, 3194], "permittivity_that_each_adds": [0.08, 0.03, 0.0, 0.02, 0.0, 0.02, 0.12, 0.06, 0.11, 0.14, 0.06, 0.08, 0.1, 0.0, 0.0, 0.01, 0.02, 0.02, 0.0, 0.0, 0.0, 0.0, 0.0, 0.02, 0.0, 0.0, 0.0, 0.0, 0.0, 0.0, 0.0, 0.0, 0.0, 0.0, 0.0, 0.0, 0.0, 0.0, 0.0, 0.0, 0.0, 0.0, 0.0, 0.0, 0.0, 0.0, 0.0, 0.0], "other_optical_frequencies_cm-1": [-47, 51, 59, 80, 102, 131, 153, 162, 173, 210, 320, 331, 347, 384, 423, 476, 486, 516, 638, 668, 708, 763, 873, 957, 997, 1016, 1032, 1055, 1083, 1091, 1168, 1238, 1323, 1384, 1470, 1510, 1606, 1634, 2186, 2207, 3109, 3162, 3168, 3180, 3194], "highest_polar_longitudinal_frequency_cm-1": 3194}, "ground_state": {"method": "r²SCAN+rVV10", "program": "dft", "energy_above_hull_meV_per_atom": 228, "magnetic_order": "antiferromagnetic"}, "notes_on_the_results": {"notes": ["Light that passes straight through the layers has indices of 1.595 and 1.721, which differ by 0.126.", "For a field straight across the layers the static permittivity is 3.57. Of the 0.90 that the ions add to the mean permittivity, 0.14 comes from the vibration at 195 cm⁻¹ (kinetic energy 42% Mn, 38% N and 16% C), 0.12 from that at 139 cm⁻¹ (34% N, 34% C and 21% Ni) and 0.11 from that at 167 cm⁻¹ (66% N, 19% Mn and 10% C).", "The lowest optical vibration's kinetic energy is 73% C and 20% H, and the highest one's 91% H.", "The lowest frequency is too near zero to tell whether the crystal would distort, since for such a vibration a real one under 60 cm⁻¹ can't be told from an imaginary one.", "By site, the lowest vibration's kinetic energy is 23% C3, 23% C2 and 13% C4.", "The structure's symmetry forbids piezoelectricity.", "For comparison, the crystal was relaxed again and calculated wholly in PBEsol, with a U of 3.9 eV on Mn and 6.2 eV on Ni, without dispersion forces. Its volume there is 15.8% larger. Its gap on the k-mesh is then 2.59 eV. That gives a mean electronic permittivity of 2.51 and a static one of 3.56, with the lowest vibration at 39i cm⁻¹. That relaxation, and any run in PBEsol with phonons or Berry phases, count in this record's times, but not in its values.", "The remaining notes are on the crystal's structure and ground state.", "Its volume ends 7% smaller than in the measured structure from which it began. The calculation leaves out thermal and zero-point expansion."]}, "run_times": {"this_property": ["r²SCAN+rVV10 finite-difference Γ-point phonons with their ground state (64 atoms, 24 k-points, spin-polarised): 61 min on 16 vCPUs (AMD EPYC).", "r²SCAN+rVV10 single point with Berry-phase polarisation, 61 runs (64 atoms, 4×4×4 k-mesh, spin-polarised): 35 s to 2.2 min each on 16 vCPUs, summing to 89 min.", "HSE06 single point (64 atoms, 12 k-points, spin-polarised): 89 s on 16 vCPUs (AMD EPYC).", "HSE06 DFPT permittivity and Born charges with their ground state (64 atoms, 12 k-points, further k-points of its own for the field's response, spin-polarised): 14 min on 32 vCPUs (AMD EPYC).", "PBEsol+U single point, 2 runs (64 atoms, 24 k-points, spin-polarised): 15 to 18 s each on 16 vCPUs (AMD EPYC).", "PBEsol+U search for the lowest filling of the orbitals (64 atoms, 4 k-points, spin-polarised, light settings): 20 s on 4 vCPUs (AMD EPYC).", "PBEsol+U relaxation, 3 runs (64 atoms, spin-polarised): from 26 s (18 k-points, 2 steps) to 2.3 min (24 k-points, 19 steps) on 16 vCPUs (AMD EPYC), summing to 3.4 min.", "PBEsol+U single point with band energies, 3 runs (64 atoms, 45 k-points, spin-polarised): from 47 s (bands at 28 k-points) to 68 s (bands at 52 k-points) on 16 vCPUs (AMD EPYC), summing to 2.8 min.", "PBEsol+U DFPT Γ-point phonons, permittivity and Born charges with their ground state (64 atoms, 24 k-points, further k-points of its own for the field's response, spin-polarised): 38 min on 16 vCPUs (AMD EPYC).", "Together these used 60 vCPU-hours."]}}